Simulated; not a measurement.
{"material": "Nb₄N₅ on Ge(110)", "family": "metallic compounds on silicon and germanium", "design": {"semiconductor": "Ge", "face": "(110)", "contact": "Nb4N5"}, "name": "Nb₄N₅ on Ge(110)", "semiconductor": "Ge", "semiconductor_face": "(110)", "contact": "Nb4N5", "contact_structure": "relaxed from COD 1539323", "contact_space_group": "I4/m", "spin": "none, so any magnetic order is left out", "terminating_element": null, "segregated_element": null, "method": "Periodic cells of alternating semiconductor and contact, each with two interfaces and its own orientation of the contact, which takes the strain. The learned potential PET-MAD chose each cell's endings and arrangement. Our DFT code then relaxed all but the semiconductor's middle in r²SCAN (PAW, 480 eV). A barrier joins r²SCAN's Fermi level to the bulk's HSE06 band edges through the electrostatic potential in that middle, with spin–orbit coupling in the valence edge. It and the interface energy are means of the cell's two interfaces. The interface energy is against the bulk semiconductor and the strained contact, whose strain energy is the learned potential's, at the chemical potentials given, which are in the middle of any range that is left free, and against the pure element for any added atoms. That with no reservoir has each cell at the potentials that favour it least, of those that the two crystals allow. A relaxation has settled once its forces are under 0.12 eV/Å and the next step promises under 0.03 eV, or once they are under 0.35 eV/Å and two steps have gained under 0.03 eV.", "check_against_measurements": {"summary": "This method failed its comparison with measurements on such contacts. Against published barriers of 12 compound contacts on Si and Ge, half of them sputtered nitrides and most with one reading, it was 0.30 eV off (root mean square). The difference between two contacts was 0.36 eV off, which is worse than the 0.26 eV of predicting none, and had the right sign in only 7 of 18 pairs that differ by 0.2 eV or more. Three of the nitrides, including the worst miss, had an amorphous layer at the interface, which the calculation lacks, but it fails without them too. SiGe and interface energies are unchecked. So these values are this method's, and aren't known to be a real contact's.", "properties": {}}, "known_limit": "In the comparison with measurements, six of the seven contacts on Ge whose electron barriers were calculated under 0.35 eV measure 0.49 to 0.60 eV. So a low calculated electron barrier on Ge, or a high one for holes, is probably not a real contact's.", "notes": ["with one cell, the barrier is that of the arrangement found, and another search could give a different one", "every interface is clean and at 0 K; the search lets the outer 3 to 4 Å of each crystal mix, which for a reactive metal can take up most or all of the contact, as that may be only 11 Å thick", "the search is short and can miss the lowest arrangement, and the barriers have no image lowering or band bending", "the k-mesh is shifted to leave out the zone's centre, so states at a band's very edge aren't sampled; a negative barrier means that the Fermi level lies in the band, and its size is rough", "VASP supplied the band edges' small steps from the k-mesh to the true extrema, and the spin–orbit shift"], "electron_barrier_eV": 0.62, "hole_barrier_eV": 0.03, "hse06_band_gap_eV": 0.65, "interface_energy_J_per_m2": 1.7, "interface_energy_with_no_reservoir_J_per_m2": 2.35, "values_are": "means over the cells", "cells_without_a_result": 0, "barrier_standard_error_eV": 0.14, "barrier_standard_error_is": "from the 0.14 eV by which such a contact's cells usually scatter", "chemical_potentials_against_the_elements_eV": {"Ge": 0.0, "Nb": -1.39, "N": -1.11}, "cells": [{"contact_face": "(110)", "contact_strains_percent": [6.9, 2.4], "area_angstrom2": 68.3, "formula": "Ge76N40Nb36", "electron_barrier_eV": 0.62, "hole_barrier_eV": 0.03, "interface_energy_J_per_m2": 1.7, "k_mesh": [6, 2, 1], "largest_force_eV_per_angstrom": 0.112, "relaxation_settled": true, "thickest_mixed_layer_angstrom": 0.0, "contact_atoms": 76, "contact_atoms_over_3.6_angstrom_from_the_semiconductors": 51, "structure_from_the_learned_potential": {"lattice_angstrom": [[0.0, 5.676, 0.0], [-12.04, 0.0, 0.0], [3.614, -1.826, 39.479]], "species": ["Nb", "Nb", "Nb", "N", "N", "N", "Nb", "Nb", "Nb", "N", "N", "N", "Nb", "Nb", "Nb", "N", "N", "N", "Nb", "Nb", "N", "N", "Nb", "Ge", "Ge", "Ge", "Ge", "Ge", "Ge", "Ge", "Ge", "Ge", "Ge", "Ge", "Ge", "Ge", "Ge", "Ge", "Ge", "Ge", "Ge", "Ge", "Ge", "Ge", "Ge", "Ge", "Ge", "Ge", "Ge", "Ge", "Ge", "Ge", "Ge", "Ge", "Ge", "Ge", "Ge", "Ge", "Ge", "Ge", "Ge", "Ge", "Ge", "Ge", "Ge", "Ge", "Ge", "Ge", "Ge", "Ge", "Ge", "Ge", "Ge", "Ge", "Ge", "Ge", "Ge", "Ge", "Ge", "Ge", "Ge", "Ge", "Ge", "Ge", "Ge", "Ge", "Ge", "Ge", "Ge", "Ge", "Ge", "Ge", "Ge", "Ge", "Ge", "Ge", "Ge", "Ge", "Ge", "Nb", "N", "Nb", "N", "Nb", "N", "N", "N", "Nb", "Nb", "Nb", "N", "N", "N", "Nb", "Nb", "Nb", "N", "N", "N", "Nb", "Nb", "Nb", "N", "N", "N", "Nb", "Nb", "Nb", "N", "N", "N", "Nb", "Nb", "Nb", "N", "N", "N", "N", "N", "N", "Nb", "Nb", "Nb", "N", "N", "N", "Nb", "Nb", "Nb", "N", "N", "N"], "cartesian_positions_angstrom": [[-7.956, 5.281, -16.174], [-11.914, 3.336, -16.114], [-3.954, 1.529, -16.033], [-5.974, 0.633, -16.007], [-10.022, 4.511, -16.003], [-1.963, 2.606, -15.867], [-2.794, 4.566, -15.024], [-6.806, 2.561, -15.074], [-10.782, 0.769, -15.0], [-8.751, 1.555, -15.022], [-4.704, 3.415, -14.906], [-0.714, 5.342, -14.718], [-5.579, 5.37, -14.289], [-1.528, 1.603, -14.215], [-9.573, 3.52, -14.269], [-7.552, 4.405, -14.16], [-11.568, 2.551, -14.074], [-3.555, 0.586, -14.032], [-8.29, 0.499, -13.31], [-4.522, 2.231, -13.25], [-6.368, 1.386, -13.246], [-10.229, 5.361, -13.214], [-12.005, 4.328, -13.084], [-2.215, 3.133, -12.143], [-9.412, 2.809, -11.684], [-5.338, 4.007, -11.407], [-7.733, 4.32, -10.656], [-7.986, 1.022, -10.601], [-0.048, 5.476, -10.438], [-2.0, 1.413, -10.297], [-4.087, -0.022, -10.035], [-5.725, 1.825, -10.03], [-10.298, 1.449, -9.858], [-0.08, 4.336, -8.146], [-2.007, 2.774, -8.119], [-8.018, 4.2, -8.101], [-3.964, 4.292, -7.985], [-10.122, 2.907, -7.945], [-5.967, 2.909, -7.887], [-2.007, 1.419, -6.02], [-10.033, 1.419, -6.02], [-6.02, 1.419, -6.02], [0.0, 0.0, -6.02], [-8.027, 0.0, -6.02], [-4.013, 0.0, -6.02], [0.0, 4.257, -4.013], [-8.027, 4.257, -4.013], [-4.013, 4.257, -4.013], [-10.033, 2.838, -4.013], [-6.02, 2.838, -4.013], [-2.007, 2.838, -4.013], [-10.033, 1.419, -2.007], [-6.02, 1.419, -2.007], [-2.007, 1.419, -2.007], [-8.027, 0.0, -2.007], [-4.013, 0.0, -2.007], [0.0, 0.0, -2.007], [-8.027, 4.257, 0.0], [-4.013, 4.257, 0.0], [0.0, 4.257, 0.0], [-6.02, 2.838, 0.0], [-2.007, 2.838, 0.0], [-10.033, 2.838, 0.0], [-6.02, 1.419, 2.007], [-2.007, 1.419, 2.007], [-10.033, 1.419, 2.007], [-4.013, 0.0, 2.007], [0.0, 0.0, 2.007], [-8.027, 0.0, 2.007], [-4.013, 4.257, 4.013], [0.0, 4.257, 4.013], [-8.027, 4.257, 4.013], [-2.007, 2.838, 4.013], [-10.033, 2.838, 4.013], [-6.02, 2.838, 4.013], [-2.007, 1.419, 6.02], [-10.033, 1.419, 6.02], [-6.02, 1.419, 6.02], [0.0, 0.0, 6.02], [-8.027, 0.0, 6.02], [-4.013, 0.0, 6.02], [-4.011, 4.206, 7.94], [-6.033, 2.859, 7.978], [-0.016, 4.257, 8.071], [-10.032, 2.858, 8.049], [-2.014, 2.761, 8.094], [-8.013, 4.341, 8.119], [-4.128, 5.512, 9.977], [-5.828, 1.612, 10.073], [-2.088, 1.23, 10.109], [-10.047, 1.496, 10.108], [-0.008, 5.606, 10.156], [-7.931, 0.203, 10.152], [-4.594, 3.484, 11.437], [-10.106, 3.097, 12.006], [-0.321, 4.103, 12.158], [-2.327, 2.452, 12.215], [-8.266, 4.835, 12.353], [-6.544, 3.01, 13.099], [-8.795, 1.89, 14.07], [-10.61, 0.895, 14.122], [-4.239, 4.061, 14.09], [-2.423, 4.935, 14.115], [-0.506, 0.144, 14.236], [-5.189, 5.667, 14.91], [-9.297, 3.704, 15.015], [-1.208, 1.931, 15.083], [-7.313, 4.66, 15.088], [-11.223, 2.674, 15.165], [-3.134, 0.945, 15.178], [-4.073, 2.835, 15.752], [-8.061, 0.839, 15.837], [-0.045, 4.71, 15.832], [-9.994, 5.522, 15.954], [-6.07, 1.702, 15.865], [-2.04, 3.743, 15.978], [-6.777, 3.672, 16.776], [-10.82, 1.781, 16.895], [-2.817, 5.686, 16.905], [-4.813, 4.716, 16.91], [-8.766, 2.753, 16.912], [-0.857, 1.02, 17.087], [-9.619, 4.569, 17.851], [-5.641, 0.86, 17.75], [-1.606, 2.769, 17.878], [-6.383, 2.625, 18.609], [-2.388, 4.546, 18.673], [-10.428, 0.693, 18.707], [-8.446, 1.849, 18.829], [-4.442, 3.733, 18.793], [-0.401, 5.589, 18.875], [-9.265, 3.753, 19.688], [-5.26, 5.626, 19.655], [-1.2, 1.839, 19.749], [-7.18, 4.522, 19.704], [-3.178, 0.746, 19.748], [-11.183, 2.609, 19.788], [-10.019, 5.58, 20.668], [-6.024, 1.819, 20.584], [-2.002, 3.702, 20.625], [-7.958, 0.74, 20.618], [-3.971, 2.611, 20.636], [-11.959, 4.49, 20.707], [-8.761, 2.609, 21.556], [-4.773, 4.527, 21.49], [-0.732, 0.708, 21.572], [-10.772, 1.769, 21.739], [-6.818, 3.729, 21.675], [-2.793, -0.083, 21.691], [-11.55, 3.558, 22.603], [-7.589, 5.485, 22.518], [-3.579, 1.69, 22.492]]}, "structure_relaxed_in_r2scan": {"lattice_angstrom": [[0.0, 5.676, 0.0], [-12.04, 0.0, 0.0], [3.663, -1.792, 39.497]], "species": ["Nb", "Nb", "Nb", "N", "N", "N", "Nb", "Nb", "Nb", "N", "N", "N", "Nb", "Nb", "Nb", "N", "N", "N", "Nb", "Nb", "N", "N", "Nb", "Ge", "Ge", "Ge", "Ge", "Ge", "Ge", "Ge", "Ge", "Ge", "Ge", "Ge", "Ge", "Ge", "Ge", "Ge", "Ge", "Ge", "Ge", "Ge", "Ge", "Ge", "Ge", "Ge", "Ge", "Ge", "Ge", "Ge", "Ge", "Ge", "Ge", "Ge", "Ge", "Ge", "Ge", "Ge", "Ge", "Ge", "Ge", "Ge", "Ge", "Ge", "Ge", "Ge", "Ge", "Ge", "Ge", "Ge", "Ge", "Ge", "Ge", "Ge", "Ge", "Ge", "Ge", "Ge", "Ge", "Ge", "Ge", "Ge", "Ge", "Ge", "Ge", "Ge", "Ge", "Ge", "Ge", "Ge", "Ge", "Ge", "Ge", "Ge", "Ge", "Ge", "Ge", "Ge", "Ge", "Nb", "N", "Nb", "N", "Nb", "N", "N", "N", "Nb", "Nb", "Nb", "N", "N", "N", "Nb", "Nb", "Nb", "N", "N", "N", "Nb", "Nb", "Nb", "N", "N", "N", "Nb", "Nb", "Nb", "N", "N", "N", "Nb", "Nb", "Nb", "N", "N", "N", "N", "N", "N", "Nb", "Nb", "Nb", "N", "N", "N", "Nb", "Nb", "Nb", "N", "N", "N"], "cartesian_positions_angstrom": [[-7.908, 5.186, -16.265], [-11.863, 3.329, -16.084], [-4.029, 1.507, -15.982], [-5.995, 0.559, -16.02], [-10.012, 4.561, -16.008], [-1.959, 2.697, -15.862], [-2.805, 4.645, -15.082], [-6.877, 2.501, -15.005], [-10.715, 0.778, -14.865], [-8.776, 1.538, -15.032], [-4.69, 3.384, -14.889], [-0.735, 5.329, -14.589], [-5.453, 5.352, -14.293], [-1.555, 1.617, -14.222], [-9.634, 3.444, -14.301], [-7.547, 4.404, -14.222], [-11.611, 2.496, -14.019], [-3.491, 0.572, -13.931], [-8.261, 0.43, -13.284], [-4.501, 2.199, -13.232], [-6.333, 1.312, -13.217], [-10.191, 5.28, -13.168], [-12.017, 4.27, -13.043], [-2.184, 3.06, -12.051], [-9.402, 2.835, -11.679], [-5.343, 4.011, -11.417], [-7.741, 4.315, -10.612], [-7.961, 1.061, -10.634], [-0.017, 5.458, -10.42], [-1.998, 1.37, -10.203], [-4.092, -0.046, -10.033], [-5.689, 1.842, -10.048], [-10.275, 1.44, -9.847], [-0.078, 4.324, -8.131], [-2.012, 2.772, -8.096], [-8.03, 4.175, -8.069], [-3.974, 4.289, -7.974], [-10.132, 2.895, -7.936], [-5.964, 2.905, -7.892], [-2.007, 1.419, -6.02], [-10.033, 1.419, -6.02], [-6.02, 1.419, -6.02], [0.0, 0.0, -6.02], [-8.027, 0.0, -6.02], [-4.013, 0.0, -6.02], [0.0, 4.257, -4.013], [-8.027, 4.257, -4.013], [-4.013, 4.257, -4.013], [-10.033, 2.838, -4.013], [-6.02, 2.838, -4.013], [-2.007, 2.838, -4.013], [-10.033, 1.419, -2.007], [-6.02, 1.419, -2.007], [-2.007, 1.419, -2.007], [-8.027, 0.0, -2.007], [-4.013, 0.0, -2.007], [0.0, 0.0, -2.007], [-8.027, 4.257, 0.0], [-4.013, 4.257, 0.0], [0.0, 4.257, 0.0], [-6.02, 2.838, 0.0], [-2.007, 2.838, 0.0], [-10.033, 2.838, 0.0], [-6.02, 1.419, 2.007], [-2.007, 1.419, 2.007], [-10.033, 1.419, 2.007], [-4.013, 0.0, 2.007], [0.0, 0.0, 2.007], [-8.027, 0.0, 2.007], [-4.013, 4.257, 4.013], [0.0, 4.257, 4.013], [-8.027, 4.257, 4.013], [-2.007, 2.838, 4.013], [-10.033, 2.838, 4.013], [-6.02, 2.838, 4.013], [-2.007, 1.419, 6.02], [-10.033, 1.419, 6.02], [-6.02, 1.419, 6.02], [0.0, 0.0, 6.02], [-8.027, 0.0, 6.02], [-4.013, 0.0, 6.02], [-4.001, 4.199, 7.928], [-6.036, 2.883, 7.946], [-0.012, 4.25, 8.072], [-10.032, 2.845, 8.057], [-2.012, 2.75, 8.097], [-8.02, 4.344, 8.114], [-4.13, 5.511, 9.964], [-5.82, 1.603, 10.005], [-2.084, 1.231, 10.12], [-10.032, 1.497, 10.126], [0.01, 5.606, 10.154], [-7.912, 0.194, 10.16], [-4.608, 3.459, 11.351], [-10.068, 3.091, 12.037], [-0.302, 4.088, 12.138], [-2.377, 2.49, 12.218], [-8.3, 4.884, 12.39], [-6.478, 2.844, 13.035], [-8.721, 1.813, 14.024], [-10.583, 0.816, 14.104], [-4.215, 3.961, 14.079], [-2.393, 4.891, 14.114], [-0.455, 0.078, 14.251], [-5.174, 5.564, 14.842], [-9.192, 3.604, 15.025], [-1.185, 1.885, 15.016], [-7.223, 4.619, 15.034], [-11.182, 2.637, 15.108], [-3.157, 0.864, 15.171], [-4.033, 2.824, 15.759], [-8.021, 0.819, 15.823], [0.026, 4.701, 15.836], [-9.873, 5.468, 15.85], [-6.035, 1.65, 15.656], [-1.944, 3.605, 15.888], [-6.768, 3.546, 16.714], [-10.775, 1.745, 16.837], [-2.783, 5.59, 16.883], [-4.836, 4.723, 16.973], [-8.848, 2.891, 17.074], [-0.83, 1.017, 17.063], [-9.59, 4.565, 17.856], [-5.575, 0.803, 17.729], [-1.542, 2.749, 17.86], [-6.28, 2.498, 18.51], [-2.24, 4.547, 18.654], [-10.386, 0.632, 18.623], [-8.383, 1.8, 18.818], [-4.392, 3.64, 18.747], [-0.347, 5.546, 18.853], [-9.295, 3.666, 19.878], [-5.234, 5.521, 19.758], [-1.02, 1.895, 19.794], [-7.207, 4.479, 19.758], [-3.098, 0.722, 19.768], [-11.135, 2.679, 19.715], [-9.978, 5.612, 20.633], [-5.931, 1.793, 20.57], [-1.97, 3.666, 20.587], [-7.77, 0.796, 20.541], [-4.007, 2.494, 20.493], [-11.944, 4.457, 20.757], [-8.674, 2.63, 21.605], [-4.714, 4.516, 21.516], [-0.715, 0.704, 21.602], [-10.777, 1.714, 21.654], [-6.793, 3.879, 21.747], [-2.772, -0.077, 21.732], [-11.5, 3.57, 22.588], [-7.535, 5.536, 22.562], [-3.548, 1.674, 22.489]]}}], "notes_on_the_results": {"notes": ["the search could add or remove atoms at the chemical potentials given, as if from a reservoir, and the interface energy includes what that gained; had the two crystals been their only source, with pure elements left over, the same cells would give 2.35 J/m², or less if those elements reacted in turn"]}, "run_times": ["structure search with the learned potential PET-MAD (152 atoms): 784 s on 16 vCPUs (AMD EPYC).", "r²SCAN relaxation in our DFT code (152 atoms): 517 s on 16 vCPUs (AMD EPYC).", "r²SCAN single point in our DFT code (152 atoms): 603 s on 16 vCPUs (AMD EPYC)."]}